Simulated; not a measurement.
{"formula": "HfTi2NiPd3As4", "space_group": "Pm", "property": "Bader charges", "method": {"name": "r²SCAN, with Bader's analysis of the density", "program": "our DFT code", "known_error": "In our tests on over 100 crystals, our DFT code's and VASP's mean charges of an element differed by 0.01 e in the median, and by about 0.3 e at most, in perchlorates, where our DFT code's match a calculation with all the electrons."}, "notes": ["Sites are numbered by element in the order of the structure's list, and are given only where an element's atoms differ by 0.05 e or more.", "A Bader charge is not an oxidation state: in a salt it's usually smaller, and in an alloy it also counts how the atoms share the space.", "Our own script averages the atoms' charges, and gives any maximum of the density on a bond between two like atoms of a non-metal or metalloid to those atoms.", "Electrons between the atoms, as in an electride, count as an atom's unless the density has a maximum there.", "The values leave out spin–orbit coupling."], "structure": {"cell": {"a": 6.501, "b": 3.807, "c": 7.391, "beta": 90.13}, "sites": [["Hf", "1a", 0, 0, 0], ["Ti", "1a", 0.4899, 0, 0.1383], ["Ti", "1b", 0.5658, 0.5, 0.5157], ["Ni", "1a", 0.4077, 0, 0.7663], ["Pd", "1a", 0.9045, 0, 0.3833], ["Pd", "1b", 0.195, 0.5, 0.2552], ["Pd", "1b", 0.6599, 0.5, 0.8865], ["As", "1a", 0.3006, 0, 0.4614], ["As", "1a", 0.7918, 0, 0.6956], ["As", "1b", 0.2712, 0.5, 0.9138], ["As", "1b", 0.7658, 0.5, 0.2055]], "relaxed_in": "r²SCAN", "starting_structure": "a calculated one from the Open Quantum Materials Database"}, "values": {"mean_charges_e": {"Hf": 1.73, "Ti": 1.48, "Ni": -0.08, "Pd": -0.49, "As": -0.78}, "charges_of_unlike_sites_e": {"Pd1": -0.33, "Pd2": -0.55, "Pd3": -0.59, "As1": -0.75, "As2": -0.62, "As3": -0.82, "As4": -0.93}, "mean_basin_volumes_Å3": {"Hf": 13.6, "Ti": 10.5, "Ni": 12.8, "Pd": 17.8, "As": 20.5}}, "ground_state": {"method": "r²SCAN", "program": "our DFT code", "energy_above_hull_meV_per_atom": 41, "magnetic_order": "none"}, "run_times": {"this_property": ["Our DFT code, r²SCAN single point with Bader charges (11 atoms, 480 k-points): 76 s on 16 vCPUs (Intel Xeon)."]}}